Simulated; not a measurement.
{"what": "Modifying a surface, as before an etch: added F, on a monolayer of MoS₂", "coverage": "4 F atoms in the cell, which is 2.9 per nm², or 1/4 for each (1×1) cell of the unreconstructed face", "series": "The coverage changes, through 2, 4, 8, 12 and 16 in the cell.", "method": "Plane-wave PAW DFT in our DFT code, with a smooth cutoff centred on 570 eV, a Γ-centred 3×3 mesh, a dipole correction, and Gaussian smearing of 0.02 eV, extrapolated to zero. Slabs and gases were relaxed in r²SCAN+rVV10. RPBE, rev-vdW-DF2 and HSE06 are single points on the r²SCAN+rVV10 structures and lattice, and of those only rev-vdW-DF2 has dispersion. The cell keeps the untreated lattice, so a modified layer can be strained. Energies have no zero-point, thermal or spin–orbit terms, and none is a barrier. Each slab's energy had a search for lower electronic states, spin-polarised ones included (a lighter one in HSE06). Each gas is the lowest of a few shapes, in each functional's own lowest spin, which needn't be the measured ground state.", "starting_surface": "Mo₁₆S₃₂, over 139.5 Å². The sheet has the bulk crystal's lattice, and its lowest plane of atoms is held.", "search": "Basin hopping with short anneals, on the learned potentials PET-MAD-XS and PET-MAD-S (1.6), which have no spin, tried 8,391 structures, with the added atoms on the surface, in its bonds and beneath it. From the lowest, 200 more were tried on another learned potential. The lowest structures at a neighbouring coverage (after a further search) and with other added elements were also tried here, first on a learned potential. The surface's own atoms could move, but none was added or lost. A structure didn't count if a molecule had come off, if two like added atoms had bonded, if one lay among the held atoms, or if it stood over 6 Å above the starting top. DFT calculated 17 of them and relaxed 6, with PET-MAD-S choosing the optimiser's steps. DFT ranked them without spin, apart from the few that had a search for lower states, and then tried 2 of the others again with spin. The lowest in this cell needn't be the real surface's form, nor one that it can reach.", "known_errors": "This surface's values haven't been checked against measurements. On elemental metals, r²SCAN+rVV10 overbound 14 measured adatoms by a mean 12% of their bonds (0.41 eV), and RPBE erred by 5%. Against nine measured enthalpies of reactions among main-group gases, the bare electronic energies were off by a mean 2% (0.16 eV) in r²SCAN+rVV10, 8% in RPBE, 5% in rev-vdW-DF2 and 2% in HSE06. Against four of tungsten's fluorides, which also lack spin–orbit coupling, r²SCAN+rVV10 overbound by a mean 7% (0.9 eV). Removal energies haven't been checked against measurements, and aren't etch rates. They can jump by several eV between coverages, with how well the hole heals. Of about 1,600 whose remaining atoms another calculation also reached, a fifth were over 10% lower with the rest in its lowest known form. RPBE's removal energies can be far below the others'. In one test each on Si, TiN and HfO₂, relaxing the slabs in RPBE at its own volume raised them by 1, 5 and 19% (up to 0.65 eV), which closed under a fifth of that difference. A second search, twice as hard and from another seed, ended over 0.05 eV a cell above or below the first in 3 of 78 plain overlayers, and in 33 of 76 rebuilt layers. Those 33 differed by a median 3% of the mean reaction energy (0.04 eV), and four by over 10%. On the same structures and one k-point, VASP differed from our DFT code by a mean 0.7% in both 173 reaction energies (0.01 eV) and 100 removal energies (0.03 eV). Lower structures can still have been missed. A rebuilt layer's shift of levels depends on the structure that its search ended in, which all the methods share. In 76 such layers a second search moved it by a mean 22% (0.24 eV) in r²SCAN+rVV10, and by up to 2 eV, with a change of sign. It moved 78 plain overlayers' shifts by a mean 4%, and seven of those by 0.05 to 0.5 eV.", "doubts": ["Some of these results are doubtful; see the notes after them."], "lowest_structure_in_r²SCAN+rVV10": "Back bonds broken in the cell: 6. Added atoms that lie beneath a neighbour: 0. Atoms other than H, N, O, S and halogens that lie over 1.2 Å from the starting places that they best match: 1 Mo (up to 4.3 Å; 1 lifted by over 1.5 Å, and at most 3.9).", "reaction_energies_eV (negative is downhill)": [{"reaction": "1/2 F₂(g) → F(surface)", "mean_from_the_starting_surface": {"r²SCAN+rVV10": -1.36, "RPBE": -1.17, "rev-vdW-DF2": -1.27, "HSE06": -0.97}, "methods_on_its_sign": "they agree", "mean_from_2_to_4_in_the_cell": {"r²SCAN+rVV10": -1.78, "RPBE": -1.8, "rev-vdW-DF2": -1.67, "HSE06": -1.22}}, {"reaction": "F(g) → F(surface)", "mean_from_the_starting_surface": {"r²SCAN+rVV10": -2.22, "RPBE": -2.15, "rev-vdW-DF2": -2.45, "HSE06": -1.74}, "methods_on_its_sign": "they agree"}, {"reaction": "HF(g) → F(surface) + 1/2 H₂(g)", "mean_from_the_starting_surface": {"r²SCAN+rVV10": 1.45, "RPBE": 1.53, "rev-vdW-DF2": 1.44, "HSE06": 1.94}, "methods_on_its_sign": "they agree"}], "taking_off_an_atom": {"about": "The energy to take one atom of the surface into the gas, alone or with ligands from within 5 Å. PET-MAD-S ranked up to 12 unlike atoms that have enough within that reach, mostly with only their own and the nearest others, and DFT relaxed what the easiest of those left behind. That had no further search, so each value is an upper bound on its reaction's energy in this cell. A lone atom was taken from a modified site. Bonds and moves are net changes, since a like atom can drop into the hole. Only these products were tried.", "from_this_surface": [{"leaves_as": "SF₄(g)", "its_unpaired_electrons_in_r²SCAN+rVV10": 0, "energy_eV": {"r²SCAN+rVV10": 8.2, "RPBE": 6.7, "rev-vdW-DF2": 7.84, "HSE06": 7.17}, "methods_on_the_sign": "they agree", "bonds_cut": {"Mo–S": 1, "Mo–F": 5}, "net_bonds_gained_by_the_rest": {"Mo–Mo": 1}, "its_ligands": "It had none of its 4 ligands, and took 4 from other atoms.", "atoms_tried": 1, "largest_move_of_the_rest_Å": 4.59, "with_the_rest_in_its_lowest_known_form": {"about": "Another calculation reached a lower structure of the remaining atoms, by taking H₂S off the surface with added H (2 in the cell), in another structure of that surface. Getting there from this one may take several hops, which weren't calculated.", "energy_eV": {"r²SCAN+rVV10": 0.02, "RPBE": -0.62, "rev-vdW-DF2": -0.06, "HSE06": -1.45}}}], "from_the_starting_surface": [{"leaves_as": "S(g)", "its_unpaired_electrons_in_r²SCAN+rVV10": 2, "energy_eV": {"r²SCAN+rVV10": 6.11, "RPBE": 5.17, "rev-vdW-DF2": 6.06, "HSE06": 5.93}, "methods_on_the_sign": "they agree", "bonds_cut": {"Mo–S": 3}, "atoms_tried": 1, "largest_move_of_the_rest_Å": 0.07}]}, "the_modified_layer": {"about": "All in r²SCAN+rVV10, as means over each group. For the surface's own atoms, two numbers are the values before and after the modification. Bonds are judged by distance. A back bond joins two of the starting surface's atoms, other than H and terminal groups, and counts as broken once it's 25% longer or another atom has gone into it. ICOHP (more negative for a stronger covalent bond, and not a bond energy) and the bond order ICOBI come from our DFT code's own, still provisional projection, and compare only between bonds of the same elements. Bader's charges are left out where their basins are in doubt. Löwdin's depend on the projection, and show only trends.", "added_atoms": [{"atoms": "3 F, bonded to 1 Mo", "height_over_those_Å": 0.45, "Bader_charge_e": -0.59, "Löwdin_charge_e": -0.4, "F–Mo": {"length_Å": 1.857, "ICOHP_eV": -5.66, "ICOBI": 0.73}}, {"atoms": "1 F, bonded to 2 Mo", "height_over_those_Å": 1.25, "Bader_charge_e": -0.68, "Löwdin_charge_e": -0.45, "F–Mo": {"length_Å": 2.097, "ICOHP_eV": -2.89, "ICOBI": 0.35}}], "lowest_and_highest_added_atom_over_the_starting_top_Å": [-0.35, 3.9], "mean_distance_to_the_nearest_like_added_atom_Å": {"F": 2.57}, "the_surface's_atoms": [{"atoms": "2 Mo, bonded to 1 F of the added atoms", "rise_Å": -0.04, "Bader_charge_e": [1.33, 1.51], "change_of_Löwdin_charge_e": 0.22, "size_of_the_Hirshfeld_moment_μB": [0, 0.17], "back_bonds_an_atom": {"before": 6.0, "kept": 5.0, "broken": 1.0}, "kept_back_bonds": {"to": "S", "length_Å": [2.403, 2.387], "ICOHP_eV": [-3.46, -3.67], "ICOBI": [0.652, 0.717]}}, {"atoms": "1 lifted Mo, bonded to 3 F of the added atoms", "rise_Å": 3.9, "Bader_charge_e": [1.33, 2.35], "change_of_Löwdin_charge_e": 1.02, "size_of_the_Hirshfeld_moment_μB": [0, 0.07], "back_bonds_an_atom": {"before": 6.0, "kept": 2.0, "broken": 4.0}, "kept_back_bonds": {"to": "S", "length_Å": [2.403, 2.236], "ICOHP_eV": [-3.46, -5.88], "ICOBI": [0.652, 1.433]}}], "broken_back_bonds_in_the_cell": 6, "the_cell's_net_and_summed_absolute_moments_μB": {"after": [2.0, 2.2]}}, "levels_eV": {"about": "The edges are the highest filled and lowest empty levels on the mesh, from the vacuum over the top face.", "edges": {"r²SCAN+rVV10": {"before": {"whole_slab": [-6.16, -4.4]}, "after": {"whole_slab": [-5.95, -5.6]}}, "HSE06": {"before": {"whole_slab": [-6.38, -4.23]}, "after": {"whole_slab": [-6.16, -5.39]}}}, "rise_of_the_vacuum_level_over_the_held_atoms'_potential": {"r²SCAN+rVV10": 0.17, "RPBE": 0.2, "rev-vdW-DF2": 0.19, "HSE06": 0.14}}, "other_structures": {"others_that_r²SCAN+rVV10_relaxed_to_within_0.01_to_0.2_eV_a_cell": 4, "some_with_other_sites_or_bonds (which needn't be the next lowest)": [{"r²SCAN+rVV10_energy_above_this_one_eV_a_cell": 0.15, "added_atoms": "2 F bonded to 1 Mo; 1 F bonded to 1 Mo, with at least one of those over 0.6 Å above it; 1 F bonded to 2 Mo. Broken bonds of the surface's own: 6. New ones: 1."}]}, "structure": {"about": "Relaxed in r²SCAN+rVV10, in Cartesian Å, and without its 0 deepest atoms.", "cell": [[12.693, 0.0, 0.0], [-6.346, 10.992, 0.0], [0.0, 0.0, 23.0]], "added": ["F 9.18 0.98 9.02", "F 8.19 2.66 7.48", "F 2.80 10.22 7.21", "F 3.39 9.03 4.77"], "others": ["S 6.23 0.29 7.93", "Mo 8.19 0.80 7.46", "S 7.93 6.41 5.13", "S 3.17 3.67 5.12", "S 1.59 0.91 5.12", "S 0.00 3.67 5.12", "S -3.18 9.16 5.12", "S 6.35 3.66 5.11", "S -1.59 6.40 5.11", "S 6.33 9.16 5.11", "S 4.75 6.43 5.11", "S 9.53 3.67 5.10", "S 11.09 0.87 5.09", "S 1.62 6.48 5.09", "S 4.78 0.91 5.09", "S 7.97 0.83 5.08", "S 0.00 9.13 5.08", "Mo 1.59 4.59 3.57", "Mo 4.76 4.58 3.57", "Mo 0.00 1.83 3.57", "Mo 7.93 4.58 3.57", "Mo -4.76 10.08 3.57", "Mo -3.18 7.33 3.56", "Mo 3.17 1.83 3.56", "Mo 6.35 7.33 3.56", "Mo -1.58 4.58 3.56", "Mo -0.03 7.37 3.56", "Mo -1.57 10.04 3.55", "Mo 9.52 1.84 3.55", "Mo 6.35 1.84 3.55", "Mo 4.76 10.04 3.52", "Mo 3.22 7.37 3.52", "S 7.93 6.41 2.01", "S 7.93 0.92 2.01", "S 6.35 3.67 2.01", "S 4.76 6.41 2.01", "S 9.52 3.67 2.01", "S -1.59 6.41 2.01", "S 0.00 9.16 2.01", "S 3.17 9.16 2.01", "S 1.59 6.41 2.01", "S -3.17 9.16 2.01", "S 6.35 9.16 2.01", "S 3.17 3.67 2.01", "S 4.76 0.92 2.01", "S 11.10 0.92 2.01", "S 0.00 3.67 2.01", "S 1.59 0.92 2.00"]}, "notes_on_the_results": {"doubts": ["In r²SCAN+rVV10 the program warned of: unconfirmed state.", "In RPBE the program warned of: unconfirmed state.", "In rev-vdW-DF2 the program warned of: unconfirmed state."]}, "run_times": ["r²SCAN+rVV10 relaxation of the starting surface in our DFT code, with other functionals' single points (48 atoms): 445 s on 16 vCPUs (AMD EPYC).", "r²SCAN+rVV10 relaxations of a gas in our DFT code, with other functionals' single points, 6 runs (1 to 5 atoms): 29 to 1,851 s each on 8 vCPUs (AMD EPYC).", "relaxations with the treatment undone, on the learned potential PET-MAD-S (1.6): 24 s on 16 vCPUs (Intel Xeon).", "r²SCAN+rVV10 relaxations of the surfaces that products leave behind, in our DFT code, with other functionals' single points, 2 runs (47 atoms): 593 to 3,290 s each on 16 vCPUs (AMD EPYC).", "HSE06 single points in our DFT code, from r²SCAN+rVV10's states (47 atoms): 60 s on one H100.", "basin hopping on the learned potentials PET-MAD-XS and PET-MAD-S (1.6), 4 runs (52 atoms): 402 to 882 s each on 16 vCPUs (AMD EPYC, Intel Xeon).", "random changes to structures, with no calculation: 5 s on 4 vCPUs (Intel Xeon).", "relaxations with a learned potential, and not DFT, 3 runs (52 atoms): 2 to 28 s each on one shared H100.", "r²SCAN+rVV10 relaxations of a coverage's candidates in our DFT code, with other functionals' single points, 2 runs (52 atoms): 4,093 to 17,595 s each on 16 vCPUs (AMD EPYC, Intel Xeon).", "HSE06 single points in our DFT code, from r²SCAN+rVV10's states (52 atoms): 65 s on one H200."]}